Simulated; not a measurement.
{"property": "adsorption energy", "adsorbate": "EtOH", "adsorbate_name": "ethanol", "adsorbate_formula": "C2H6O", "surface": "bare amorphous HfO₂", "series": ["Adsorption of water and the alcohols, ROH, on bare amorphous HfO₂, changing the group R", "Adsorption of EtOH on bare HfO₂, changing its form and face", "Adsorption of EtOH on amorphous HfO₂, changing how the surface is ended"], "definition": "The energy of the slab with one adsorbate, less those of the relaxed clean slab and the free adsorbate, so that a negative one means binding. It has no zero-point, thermal or spin–orbit term.", "method": "Plane-wave PAW DFT, with a dipole correction and Gaussian smearing of 0.01 eV, extrapolated to none. r²SCAN+rVV10 relaxed the slabs at a cutoff of 570 eV with the Γ point. rev-vdW-DF2, RPBE-D3, HSE06-D3 and ωB97M-V are self-consistent single points on those structures, at 510 eV (570 for ωB97M-V). D3 is the dftd3 library's, with zero damping for RPBE and Becke–Johnson damping for HSE06. The free adsorbate is in a box, at Γ, relaxed from a conformer that the learned potential OrbMol chose. The DFT code's cutoffs are the middle of a smooth edge, and its single points have its search for lower electronic states. The slab's runs have no spin, and that with the adsorbate was tested for a magnetic state.", "slab": "The slab was cut from a glass that the learned potential PET-MAD-S 1.6 quenched from the melt, and that r²SCAN+rVV10 relaxed to zero stress. Its lower part is held, and carries three split water molecules. That potential placed the water, and annealed the slab, and r²SCAN+rVV10 then chose among several forms. Its cell has 59 O, 28 Hf and 6 H, and one adsorbate on one side, which is 0.84 per nm².", "search": "The learned potential PET-MAD with D3 proposed poses from 80 starts and 48 further moves, and a second search proposed other sites for a product. DFT took a few steps in 10 trials, and went on to relax 5. The search was for the whole molecule, and didn't look for its reactions, whose products may lie much lower. Starts were put in contact, so a barrier may lie between the gas and a structure here.", "known_errors": "Against 25 measured energies of small molecules on bare MgO, TiO₂ and ZnO, r²SCAN+rVV10 passed our check. It missed them by 0.12 eV on average (20% of their mean), always binding too strongly, and changes between like cases by 0.08 eV (23%). The other methods' errors in the energies were 9% in rev-vdW-DF2, 17% in RPBE-D3, 24% in HSE06-D3 and 19% in ωB97M-V. None of those faces was a glass, so this case counts as unchecked. In 76 adsorptions of molecules on silicon and, less often, its oxide and nitride, mostly weak ones, the mean differences from our values corrected to CCSD(T) were 8% (0.05 eV) for r²SCAN+rVV10, 10% for rev-vdW-DF2, 12% for ωB97M-V, 15% for RPBE-D3 and 17% for HSE06-D3. In 70 random cases, two searches that were at least as thorough as this one differed by over 0.05 eV in five (by up to 1.2 eV, or about 50%), and in a sixth only one of them found a minimum with the molecule whole. So a lower structure is missed in a few per cent or more. In 25 cases, 1.3 to 2 times the area moved the energy by 0.02 eV on average (1%), and 0.19 at most. In 27 cases on nine crystalline faces, a slab half as thick again moved it by 0.01 eV on average (1%) and 0.08 at most, but on rutile TiO₂(110) the thickness moved it by up to 0.3 eV (12%). ", "notes": ["This is one patch of 1.2 nm² of one glass, whose sites differ from each other and from other patches'."], "adsorption_energy_eV": {"r²SCAN+rVV10": -2.0, "rev-vdW-DF2": -1.77, "RPBE-D3": -1.61, "HSE06-D3": -1.97, "ωB97M-V": -1.97}, "agreement": "The 5 functionals agree on the sign. They span 0.39 eV, or 19% of r²SCAN+rVV10's value.", "lower_product_from_another_start": {"about": "So in r²SCAN+rVV10 the whole adsorbate is at best metastable. The barrier to this wasn't calculated and may be high, and other products may lie lower.", "binding": "It is split into C2H5O (bonded to the surface's Hf) and H (bonded to the surface's O). Within the adsorbate 1 O–H bond opened.", "energy_from_the_same_zero_eV": {"r²SCAN+rVV10": -2.11, "rev-vdW-DF2": -1.87, "RPBE-D3": -1.7, "HSE06-D3": -2.11, "ωB97M-V": -2.11}}, "log10_of_the_desorption_rate_per_s": {"about": "Only an estimate, which takes the binding energy for the barrier. Its prefactor of 1e16 per second is assumed, and could be off by two or three powers of ten. Each 0.1 eV of error in the energy is about another, and r²SCAN+rVV10 mostly binds too strongly, so the true rate is probably higher, and may lie outside the range. A reaction may come first.", "150 °C": {"r²SCAN+rVV10": -8, "range_over_the_functionals": [-8, -3]}, "300 °C": {"r²SCAN+rVV10": -2, "range_over_the_functionals": [-2, 2]}}, "in_r²SCAN+rVV10": {"geometry": {"about": "A bond here is a distance within 0.4 Å of the sum of two covalent radii, or 0.3 Å with H.", "binding": "Its O is bonded to 1 Hf of the surface. It donates 1 hydrogen bond.", "bonds_to_the_surface": {"adsorbate O (which had bonds to 1 C and 1 H) to surface Hf (which had bonds to 6 O)": {"ang": [2.14], "bond_index_ICOBI": [0.5]}}, "hydrogen_bonds_ang": [{"adsorbate O–H···O": 1.38}], "height_of_its_lowest_O_over_the_outermost_O_ang": -0.01, "its_most_changed_bonds_free_and_adsorbed_ang": {"O–H": [[0.96, 1.081]], "C–O": [[1.426, 1.445]]}, "angles_free_and_adsorbed_deg": {"at its bonded O": [[108.3], [114.1]]}, "largest_move_in_the_slab_but_for_H_ang": {"O": 0.26}, "shortest_distance_to_its_periodic_images_ang": 7.36}, "parts_of_the_energy_eV": {"straining_the_slab": 0.37, "straining_the_adsorbate": 0.35, "joining_the_two_in_those_shapes": -2.72}, "rVV10's_term_within_the_whole_eV": -0.31, "bader_charges_e": {"net_on_the_adsorbate's_atoms": 0.01, "at_its_closest_bonds_before_and_after": {"adsorbate O (which had bonds to 1 C and 1 H)": [-1.11, -1.24], "surface Hf (which had bonds to 6 O)": [2.65, 2.69]}}, "dipole_of_the_free_adsorbate_debye": 1.54, "shift_of_the_vacuum_level_on_adsorption_eV": -0.5, "other_relaxed_structures": [{"binding": "Its O is bonded to 1 Hf of the surface. It donates 1 hydrogen bond.", "closest_bonds": ["adsorbate O (which had bonds to 1 C and 1 H) to surface Hf (which had bonds to 6 O), 2.14 Å"], "energy_from_the_same_zero_eV": -1.93}], "structure": {"about": "In Å, from the slab's nearest atom, with z along the outward normal.", "cell_ang": [[11.045, 0.0, 0.0], [-0.301, 10.819, 0.0], [0.0, 0.0, 32.0]], "adsorbate": ["C -4.66 -0.47 0.75", "C -3.20 -0.81 0.88", "O -2.43 0.04 -0.01", "H -5.04 -0.68 -0.25", "H -4.85 0.58 0.98", "H -5.25 -1.08 1.44", "H -2.84 -0.62 1.89", "H -3.00 -1.85 0.61", "H -1.37 0.02 0.17"], "nearest_atoms_of_the_slab": ["O 0.00 0.00 0.00", "Hf -2.79 0.31 -2.10", "O -1.21 -3.02 -0.58", "Hf 0.34 -1.80 -0.95", "Hf 0.46 1.36 -1.43", "O -0.88 0.11 -2.57", "O -3.12 -1.72 -2.18", "O -3.71 2.11 -1.48", "O -4.73 0.20 -3.03", "O -5.68 -3.29 -1.79", "O -1.12 2.59 -1.59", "Hf -4.95 -1.89 -3.24", "O -6.94 -1.27 -2.83", "Hf -1.98 -3.54 -2.35", "O 1.66 -0.41 -2.03", "Hf -5.32 2.21 -2.68"]}}, "orbital_levels_from_the_vacuum_eV": {"about": "A thin slab's edges differ from a thick crystal's, and may be those of either face. An empty level within 1.2 eV of the vacuum is left out.", "r²SCAN+rVV10": {"clean_slab_over_the_whole_zone": {"highest_filled": -7.07, "lowest_empty": -2.8}, "free_adsorbate": {"highest_filled": -6.51}, "with_the_adsorbate_on_the_mesh": {"highest_filled": -6.62, "lowest_empty": -2.32, "shares_of_those_on_the_adsorbate": [0.0, 0.01]}}, "HSE06": {"clean_slab_over_the_whole_zone": {"highest_filled": -7.76, "lowest_empty": -2.43}, "free_adsorbate": {"highest_filled": -7.46}, "with_the_adsorbate_on_the_mesh": {"highest_filled": -7.33, "lowest_empty": -1.96, "shares_of_those_on_the_adsorbate": [0.0, 0.01]}}}, "runs_below": "They are those on the slab with its adsorbate, and any that ran out of memory. The references' had like inputs, and are left out with their warnings. The first steps were stopped after six on purpose, which the DFT code can call a failure.", "run_times": ["search for poses with the learned potential PET-MAD-S 1.6.0 and D3 (102 atoms): 2,078 s on 16 vCPUs (AMD EPYC).", "r²SCAN+rVV10 first steps from several poses in the DFT code, 3 runs (102 atoms): 351 to 701 s each on 8 vCPUs (AMD EPYC, Intel Xeon).", "r²SCAN+rVV10 relaxation, 5 runs (102 atoms): 91 to 356 s each on 8 vCPUs (AMD EPYC, Intel Xeon).", "relaxations with a learned potential, and not DFT (102 atoms): 40 s on one shared H100.", "r²SCAN+rVV10 single point, 3 runs (102 atoms): 269 to 999 s each on 8 vCPUs (AMD EPYC, Intel Xeon).", "rev-vdW-DF2 and RPBE single points, 2 runs (102 atoms): 64 to 88 s each on 8 vCPUs (AMD EPYC).", "HSE06 single point, 2 runs (102 atoms): 780 to 1,597 s each on 8 vCPUs (AMD EPYC, Intel Xeon).", "run in the DFT code that needed more memory, 2 runs: 800 to 847 s each on 8 vCPUs (AMD EPYC).", "ωB97M-V single point, 2 runs (102 atoms): 1,055 to 1,397 s each on 16 vCPUs (AMD EPYC, Intel Xeon)."]}